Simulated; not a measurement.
{"formula": "LiRaAs", "space_group": "P6_3/mmc", "property": "band gap under pressure", "method": {"name": "r²SCAN+rVV10, from cells of slightly less and more volume with the shape and atoms relaxed, at 0 K", "program": "dft", "known_error": "In our tests of r²SCAN on nine mostly stiff crystals without moments, the gap's dE/d ln V was on average 1.0 eV from the measured one and its dE/dP 7 meV per GPa, though a soft crystal's error per GPa can be many times that."}, "notes": ["The slopes leave out spin–orbit coupling, which can change them.", "The remaining notes are on the crystal's structure and ground state.", "Nearly all the compounds of Ra from which the hull is built are copies of like elements' compounds, so a missing competing phase is likelier than usual.", "The gap in r²SCAN+rVV10 is typically 20 to 30% too narrow, by our tests.", "With spin–orbit coupling a gap in r²SCAN+rVV10 is usually too narrow, so it needn't be nearer the real one than the gap without."], "caution": "Some of these results are doubtful; see the notes after them.", "structure": {"cell": {"a": 4.678, "c": 9.174}, "sites": [["Li", "2c", "1/3", "2/3", 0.25], ["Ra", "2a", 0, 0, 0], ["As", "2d", "1/3", "2/3", 0.75]], "relaxed_in": "r²SCAN+rVV10", "starting_structure": "a guess, made by putting other elements into another crystal's structure, with its cell estimated from like compounds, by learned potentials and a fit to DFT's volumes"}, "values": {"gap_slope_with_pressure_meV_per_GPa": null, "gap_slope_with_log_volume_eV": null, "least_direct_gap_slope_with_log_volume_eV": null, "hydrostatic_bulk_modulus_GPa": 37.0}, "ground_state": {"method": "r²SCAN+rVV10", "program": "dft", "energy_above_hull_meV_per_atom": 0, "band_gap_eV": 1.11, "band_gap_with_spin_orbit_eV": 1.0, "magnetic_order": "none"}, "notes_on_the_results": {"notes": ["With 2% less and more volume (steps of 0.02 in ln V), and the shape and atoms relaxed, the pressure changes by +0.77 and −0.71 GPa, which is a bulk modulus of 37.0 GPa. Each 1% of volume changes a by 0.33% and c by 0.34%.", "The r²SCAN+rVV10 gap changes by +10 meV when squeezed and by −22 meV when stretched. Those make no single slope. The squeezed side alone gives a dE/d ln V of −0.50 eV and the stretched side −1.10, and neither counts as a result.", "The least direct gap changes by +10 meV when squeezed and by −22 meV when stretched. Those make no single slope. The squeezed side alone gives a dE/d ln V of −0.50 eV and the stretched side −1.10, and neither counts as a result."]}, "run_times": {"this_property": ["r²SCAN+rVV10 relaxation in a fixed cell, 5 runs (6 atoms, 256 k-points, 1 step): 17 to 32 s each on 4 vCPUs (Intel Xeon), summing to 2.0 min.", "r²SCAN+rVV10 single point with band energies, 3 runs (6 atoms, 75 k-points): from 13 s (bands at 21 k-points) to 18 s (bands at 39 k-points) on 4 vCPUs (Intel Xeon), summing to 44 s.", "Together these used 11 vCPU-minutes."]}}